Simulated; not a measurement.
{"formula": "Hf2NiPd", "space_group": "C2/m", "property": "optical response and colour of a metal", "method": {"name": "r²SCAN", "program": "dft", "known_error": "In our tests on 21 metals, its reflectance near 633 nm missed the measured one by 4 percentage points in the median, but by 19 to 28 in copper, TiN and AuAl₂, and in an earlier test by 38 in VN."}, "notes": ["The spectrum is that of independent particles, without local fields or spin–orbit coupling. The free electrons' damping isn't calculated, but taken as 0.1 eV. The transitions between bands are smeared by 0.1 eV, and their lifetimes, which would smooth peaks and dips, are left out.", "A reflectance is a flat surface's at normal incidence, and the colour is that of its mirror reflection in daylight. They and ε are means over polarisations. The film is free-standing and has that mean ε, and the sunlight is AM1.5G. The sphere is far smaller than the wavelength, and a value for a range is a mean over photon energy.", "The lowest plasmon is taken as the first energy at which ε₁ rises through zero with an ε₂ under 2, or under 5 if that zero is sharp. The strongest peak of energy loss can lie far higher. Over 8 eV ε₁ often grazes zero, so the plasmon can be many eV wide, and another zero could have counted. Its energy hasn't been tested against measurement."], "values": {"unscreened_plasma_energy_of_free_electrons_eV": 3.15, "least_unscreened_plasma_energy_over_polarisations_eV": 2.4, "polarisation_of_plasmon_and_onset": "in the direction in which the crystal conducts best", "lowest_plasmon_eV": 14.29, "interband_onset_eV": null, "reflectance_percent": {"450 nm": 47, "550 nm": 50, "633 nm": 54, "650 nm": 54}, "permittivity_at_633_nm": {"ε1": -1.4, "ε2": 19}, "interband_ε2": {"0.5 eV": 73, "0.75 eV": 64, "1 eV": 44, "1.25 eV": 31, "1.5 eV": 25, "2 eV": 19, "3 eV": 12, "5 eV": 9.8}, "plasmonic_quality_−ε1/ε2_at_633_nm": 0.08, "colour_CIELAB": {"L*": 77, "a*": 2, "b*": 4, "C*": 5}, "sunlight_absorbed_by_an_opaque_piece_percent": 42, "daylight_through_a_10_nm_film_percent": 28, "width_of_hyperbolic_range_eV": 0.0, "absorption_of_a_small_sphere_in_water_um2_per_um3": {"400 to 700 nm": 17, "700 to 1350 nm": 5.2}, "mean_interband_ε2_from_800_to_2500_nm": 46}, "structure": {"cell": {"a": 12.927, "b": 3.284, "c": 8.405, "beta": 129.33}, "sites": [["Hf", "4i", 0.1372, 0, 0.244], ["Hf", "4i", 0.1422, 0, 0.783], ["Ni", "4i", 0.4165, 0, 0.0394], ["Pd", "4i", 0.41, 0, 0.5404]], "relaxed_in": "r²SCAN", "starting_structure": "a guess, made by putting other elements into another crystal's structure, and relaxing or resizing it with learned potentials"}, "ground_state": {"method": "r²SCAN", "program": "dft", "energy_above_hull_meV_per_atom": 0, "magnetic_order": "none"}, "notes_on_the_results": {"notes": ["The free electrons' plasma energy is 3.15 eV (3.9 along b, 3.0 at 11° from a and 2.4 at 28° from c). The plasmon is given for light polarised in the direction in which the crystal conducts best. That polarisation's ε₁ first rises through zero at 3.01 eV, but with an ε₂ of 11 that is too damped to count as a plasmon. The lowest zero that is sharp, or has little loss, is the plasmon at 14.29 eV.", "For light polarised in the direction in which the crystal conducts best, the ε₂ of the transitions between bands is already over 1 at 0.3 eV, the lowest energy that is looked at, so no onset is given. A clear window, in which it stays under 1 just above the plasmon, is looked for only where the plasmon lies under 5 eV.", "At 633 nm, by axis, ε is −7.3 + 22i along b, −0.38 + 16i at 26° from a and 3.4 + 19i at 13° from c. Depending on the polarisation, the reflectance runs from 50 to 62%, a contrast of 12 points.", "The absorption of a small sphere of it in water has no strong, clear peak between 0.5 and 5 eV, but rises to 51 μm² per μm³ by 5 eV. The sphere's plasmon needs ε₁ near −3.5 and a small ε₂.", "From 3.81 eV to 5.35 eV, ε₁ is negative for one polarisation and positive for another, and that is the widest of several such stretches. But to count as hyperbolic it has to be larger in size than ε₂ in both, and no such range is 0.05 eV wide. Within that stretch it comes nearest at 4.28 eV, where ε is −1.8 + 11i at 9° from c and 1.6 + 9.2i along b."]}, "run_times": {"this_property": ["r²SCAN single point with independent-particle optics (8 atoms, 432 k-points, 216-point k-mesh for the optics, 172 bands, k·p interpolation between the k-points): 3.4 min on 4 vCPUs (AMD EPYC)."]}}